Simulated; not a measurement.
{"formula": "Ba8Pd2PtAu", "space_group": "P2/m", "property": "Bader charges", "method": {"name": "r²SCAN, with Bader's analysis of the density", "program": "our DFT code", "known_error": "In our tests on over 100 crystals, our DFT code's and VASP's mean charges of an element differed by 0.01 e in the median, and by about 0.3 e at most, in perchlorates, where our DFT code's match a calculation with all the electrons."}, "notes": ["A Bader charge is not an oxidation state: in a salt it's usually smaller, and in an alloy it also counts how the atoms share the space.", "Our own script averages the atoms' charges, and gives any maximum of the density on a bond between two like atoms of a non-metal or metalloid to those atoms.", "Electrons between the atoms, as in an electride, count as an atom's unless the density has a maximum there.", "The values leave out spin–orbit coupling."], "values": {"mean_charges_e": {"Ba": 0.91, "Pd": -1.8, "Pt": -1.96, "Au": -1.73}, "mean_basin_volumes_Å3": {"Ba": 43.1, "Pd": 49.2, "Pt": 49.6, "Au": 54.4}}, "structure": {"cell": {"a": 7.577, "b": 9.439, "c": 7.655, "beta": 90.15}, "sites": [["Ba", "2m", 0.216, 0, 0.8069], ["Ba", "2n", 0.2058, 0.5, 0.8175], ["Ba", "4o", 0.286, 0.2409, 0.3098], ["Pd", "2i", 0, 0.2474, 0], ["Pt", "1g", 0.5, 0, 0.5], ["Au", "1h", 0.5, 0.5, 0.5]], "relaxed_in": "r²SCAN", "starting_structure": "a calculated one from the Alexandria database"}, "ground_state": {"method": "r²SCAN", "program": "our DFT code", "energy_above_hull_meV_per_atom": 0, "magnetic_order": "none"}, "run_times": {"this_property": ["Our DFT code, r²SCAN single point with Bader charges (12 atoms, 160 k-points): 24 s on 16 vCPUs (AMD EPYC)."]}}